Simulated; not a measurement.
{"formula": "Hf2WRu5B2", "space_group": "P4/mbm", "property": "Mössbauer parameters", "of": {"nucleus": "99Ru"}, "method": {"name": "r²SCAN", "program": "dft", "known_error": "In our tests its isomer shifts missed 11 measured ones by 0.06 mm/s on average, of a range of 1.9."}, "notes": ["The parameters are for atoms at rest. Velocities are for the γ ray of 89.4 keV. The coupling is eQVzz, for the excited level's tabulated quadrupole moment Q of +231 mb (Stone, IAEA, INDC(NDS)-0833, 2021). A site's number counts its element's sites in the structure's order.", "The isomer shift is against Ru metal, from the density at the nucleus by a straight line that is fitted to the measured shifts of 11 sites. Four of those are complex ions, which we calculated in salts of our own choice. We haven't compared this nucleus's calculated couplings with measured ones.", "Spin–orbit coupling is left out, which can move the gradients at and beside Hf and W. In our tests it moved some heavy elements' by next to nothing, and Bi's in Bi₂Se₃ by over half."], "values": {"sites": {"Ru1": {"isomer_shift_mm_per_s": -0.12, "quadrupole_coupling_mm_per_s": 0.68, "Vzz_1e21_V_per_m2": 8.75, "asymmetry": 0.51, "Vzz_axis": "along c"}, "Ru2": {"isomer_shift_mm_per_s": -0.13, "quadrupole_coupling_mm_per_s": 0.42, "Vzz_1e21_V_per_m2": 5.4, "asymmetry": 0.69, "Vzz_axis": "along c"}}, "mean_isomer_shift_mm_per_s": -0.13}, "structure": {"cell": {"a": 9.393, "c": 3.058}, "sites": [["Hf", "4g", 0.176, 0.676, 0], ["W", "2a", 0, 0, 0], ["Ru", "2c", 0, 0.5, 0.5], ["Ru", "8j", 0.0708, 0.216, 0.5], ["B", "4g", 0.3792, 0.8792, 0]], "relaxed_in": "r²SCAN", "starting_structure": "a calculated one from the Alexandria database"}, "ground_state": {"method": "r²SCAN", "program": "dft", "energy_above_hull_meV_per_atom": 0, "magnetic_order": "none"}, "notes_on_the_results": {"notes": ["By Löwdin's projections, Ru1's d orbitals hold 7.25 electrons, and dxy + dx²−y² − (dxz + dyz)/2 − dz² is +0.11, with z along the axis of Vzz; Ru2's d orbitals hold 7.27 electrons, and dxy + dx²−y² − (dxz + dyz)/2 − dz² is +0.08, with z along the axis of Vzz. These counts move charge from anions to cations, so they compare only between sites with like neighbours, and to about 0.03 electron. A positive imbalance makes Vzz more positive, but uneven p orbitals, which aren't counted, often outweigh it."]}, "run_times": {"this_property": ["r²SCAN single point with electric field gradients, 2 runs (20 atoms): 22 s (324 k-points) and 23 s (700 k-points) on 16 vCPUs (Intel Xeon).", "r²SCAN single point (20 atoms, 324 k-points): 26 s on 16 vCPUs (Intel Xeon).", "Together these used 19 vCPU-minutes."]}}